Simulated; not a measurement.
{"formula": "LiGdPtSn", "space_group": "F-43m", "property": "band gap and magnetic moments under pressure", "method": {"name": "r²SCAN, from cells of slightly less and more volume with the shape and atoms relaxed, at 0 K", "program": "dft", "known_error": "In our tests of r²SCAN on nine mostly stiff crystals without moments, the gap's dE/d ln V was on average 1.0 eV from the measured one and its dE/dP 7 meV per GPa, though a soft crystal's error per GPa can be many times that, and those tests say nothing of a magnet's slopes."}, "notes": ["The slopes leave out spin–orbit coupling, which can change them.", "The remaining notes are on the crystal's structure and ground state.", "In an intermetallic compound, boride, carbide or silicide of a transition metal, the gap in r²SCAN can be too wide as well as too narrow.", "r²SCAN can choose the wrong magnetic order, or give one to a crystal that really has none."], "structure": {"cell": {"a": 6.743}, "sites": [["Li", "4a", 0, 0, 0], ["Gd", "4c", 0.25, 0.25, 0.25], ["Pt", "4b", 0.5, 0.5, 0.5], ["Sn", "4d", 0.75, 0.75, 0.75]], "relaxed_in": "r²SCAN", "starting_structure": "a calculated one from the Open Quantum Materials Database"}, "values": {"gap_slope_with_pressure_meV_per_GPa": 26.3, "gap_slope_with_log_volume_eV": -2.62, "least_direct_gap_slope_with_log_volume_eV": -2.05, "log_moment_slope_with_log_volume": 0.04, "hydrostatic_bulk_modulus_GPa": 99.7}, "ground_state": {"method": "r²SCAN", "program": "dft", "energy_above_hull_meV_per_atom": 0, "band_gap_eV": 0.82, "band_gap_with_spin_orbit_eV": 0.84, "magnetic_order": "antiferromagnetic"}, "notes_on_the_results": {"notes": ["With 2% less and more volume (steps of 0.02 in ln V), and the shape and atoms relaxed, in the same magnetic order, the pressure changes by +2.09 and −1.90 GPa, which is a bulk modulus of 99.7 GPa.", "The r²SCAN gap changes by +53 meV when squeezed and by −52 meV when stretched, so dE/d ln V is −2.62 eV and dE/dP is 26.3 meV per GPa.", "The least direct gap changes by +41 meV when squeezed and by −41 meV when stretched, so its dE/d ln V is −2.05 eV and its dE/dP is 20.6 meV per GPa.", "The integral of the spin density's size, which is 1.84 μB per atom, changes by −0.07% when squeezed and by +0.08% when stretched, so d ln m/d ln V is 0.04."]}, "run_times": {"this_property": ["r²SCAN relaxation in a fixed cell, 5 runs (8 atoms, 256 k-points, spin-polarised): from 12 s (3 steps) to 19 s (2 steps) on 16 vCPUs (Intel Xeon), summing to 82 s.", "r²SCAN single point with band energies, 3 runs (8 atoms, 256 k-points, spin-polarised): from 31 s (bands at 30 k-points) to 32 s (bands at 29 k-points) on 4 vCPUs (Intel Xeon), summing to 94 s.", "Together these used 28 vCPU-minutes."]}}